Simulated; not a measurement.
{"formula": "Eu4Sb2O", "space_group": "I4/mmm", "property": "Mössbauer parameters", "of": {"nucleus": "121Sb"}, "method": {"name": "r²SCAN+rVV10", "program": "dft", "known_error": "In our tests its isomer shifts missed 16 measured ones by 0.5 mm/s on average, and its quadrupole couplings missed 83 measured ones of various elements, three of them Sb's, by 10% in the median."}, "notes": ["The parameters are for atoms at rest. Velocities are for the γ ray of 37.13 keV. The coupling is eQVzz, for the ground level's tabulated quadrupole moment Q of −543 mb (Stone, IAEA, INDC(NDS)-0833, 2021).", "The hyperfine field rests on the calculated magnetic order, leaves out its orbital and dipolar parts, and isn't given as a value. At Sb in Pd₂MnSb it was 15% too large (Phys. Rev. C 13, OSTI 7362589).", "The isomer shift is against InSb, from the density at the nucleus by a straight line that is fitted to the measured shifts of 16 sites. In our tests that line put InSb itself at +0.47 mm/s, and not at zero. How well it ranks similar crystals hasn't been tested.", "Spin–orbit coupling is left out, which can move the gradients at and beside Eu and Sb. In our tests it moved some heavy elements' by next to nothing, and Bi's in Bi₂Se₃ by over half.", "The gradients are those of the magnetic state, whose order, uneven filling of the orbitals or slight distortion can give a site a gradient or an asymmetry that the structure's symmetry forbids.", "The remaining notes are on the crystal's structure and ground state.", "r²SCAN can make the volume of a compound of divalent Eu 5% too small."], "caution": "The crystal's structure or ground state is in some doubt; see the notes after the results.", "structure": {"cell": {"a": 4.839, "c": 16.73}, "sites": [["Eu", "4c", 0, 0.5, 0], ["Eu", "4e", 0, 0, 0.1661], ["Sb", "4e", 0, 0, 0.3618], ["O", "2a", 0, 0, 0]], "relaxed_in": "r²SCAN+rVV10", "starting_structure": "a calculated one from the Materials Project"}, "values": {"sites": {"Sb": {"isomer_shift_mm_per_s": 1.68, "quadrupole_coupling_mm_per_s": 2.01, "Vzz_1e21_V_per_m2": -4.58, "asymmetry": 0, "Vzz_axis": "along c (towards a neighbouring Eu)", "contact_hyperfine_field_T": null}}}, "ground_state": {"method": "r²SCAN+rVV10", "program": "dft", "energy_above_hull_meV_per_atom": 0, "magnetic_order": "ferromagnetic"}, "notes_on_the_results": {"notes": ["At Sb the calculation gives a contact hyperfine field of −29.4 T, counted as positive along the crystal's net spin moment.", "By Löwdin's projections, Sb's valence shell holds 1.43 s and 3.87 p electrons, of which the p orbital along the axis of Vzz holds 1.31 electrons, and the two across it 1.28 each on average. These counts move charge from anions to cations, so they compare only between sites with like neighbours, and to about 0.03 electron. In our tests an imbalance of under 0.2 electron followed the gradient poorly. In a few test crystals an s electron was worth about −19 mm/s of shift, and a p electron +1.", "The remaining notes are on the crystal's structure and ground state.", "r²SCAN puts europium's filled 4f states too high, which often closes a gap, and then makes its magnetic order unreliable. In that functional the crystal's electrons nearly fill whole bands, so the real one may well be a semiconductor.", "Spin–orbit coupling takes the ground state's density of states at the Fermi level from 0.08 to 0.22 per eV per atom.", "r²SCAN+rVV10 can choose the wrong magnetic order in a metal."]}, "run_times": {"this_property": ["r²SCAN+rVV10 single point with electric field gradients, 2 runs (7 atoms, spin-polarised): 50 s (1,125 k-points) and 67 s (2,304 k-points) on 16 vCPUs (AMD EPYC).", "r²SCAN+rVV10 single point (7 atoms, 512 k-points, spin-polarised): 40 s on 16 vCPUs (AMD EPYC).", "Together these used 42 vCPU-minutes."]}}